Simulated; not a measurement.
{"formula": "MgZn2(AsO4)2", "space_group": "P2_1/c", "property": "Seebeck coefficient against doping and temperature", "of": {"carriers": "holes"}, "method": {"name": "Boltzmann equation at a constant relaxation time, on HSE06's bands with spin–orbit coupling, as our own script fitted them to its levels and r²SCAN's", "program": "The DFT code and BoltzTraP2 26.3.1", "known_error": "In our only tests with gaps over 1 eV in r²SCAN, on three oxides and TiCoSb, whose gaps reach 2.2 eV, it fell short of all 14 measured coefficients, typically by a third. Our checks add no k-points between the lines that a note describes, so a value can occasionally be off by several times what they show, above all where many bands cross near an edge, as in a supercell."}, "notes": ["Each mass is that of one parabolic band with as many holes and the same conductivity or Seebeck coefficient.", "The values without an axis are for grains of all orientations side by side. In so low a symmetry the axes are the conductivity's principal ones, which are found anew at each doping and temperature.", "While one sign of carrier conducts, the coefficient depends on how the relaxation time changes with energy, and not on its length. The second set of values has scattering in proportion to the density of states, which in doped crystals missed measurements by more, nearly always falling short, and sometimes had the wrong sign.", "Doping only moves the Fermi level in the static crystal's bands, which is crude at 10²¹ per cm³. Phonon drag and polarons are left out, and whether the crystal can be so doped or so heated isn't calculated.", "The remaining notes are on the crystal's structure and ground state.", "The gap in r²SCAN is typically 20 to 30% too narrow, by our tests."], "caution": "Some of these results are doubtful; see the notes after them.", "values": {"net_doping_per_cm3": [1e+18, 1e+19, 1e+20, 1e+21], "seebeck_coefficient_microvolt_per_K": {"300 K": [759, 561, 363, 170], "600 K": [804, 606, 407, 207], "900 K": [826, 627, 429, 228]}, "seebeck_coefficient_with_scattering_by_density_of_states_microvolt_per_K": {"300 K": [711, 513, 319, 151], "600 K": [792, 594, 396, 200], "900 K": [818, 620, 421, 222]}, "seebeck_coefficient_by_axis_microvolt_per_K": {"best conducting": {"300 K": [767, 568, 371, 177], "600 K": [807, 608, 410, 208], "900 K": [823, 625, 426, 224]}, "second": {"300 K": [746, 548, 350, 159], "600 K": [798, 599, 401, 201], "900 K": [824, 626, 428, 228]}, "third": {"300 K": [757, 559, 361, 164], "600 K": [809, 611, 412, 214], "900 K": [841, 642, 444, 245]}}, "conductivity_over_relaxation_time_1e18_per_ohm_m_s": {"300 K": [0.0067, 0.067, 0.67, 6.1], "600 K": [0.0049, 0.049, 0.48, 4.5], "900 K": [0.0037, 0.037, 0.37, 3.4]}, "conductivity_over_relaxation_time_by_axis_1e18_per_ohm_m_s": {"best conducting": {"300 K": [0.011, 0.11, 1.1, 11], "600 K": [0.0086, 0.086, 0.85, 8.1], "900 K": [0.0065, 0.065, 0.65, 6.1]}, "second": {"300 K": [0.0062, 0.062, 0.61, 5.4], "600 K": [0.0041, 0.041, 0.41, 3.8], "900 K": [0.0031, 0.031, 0.3, 2.9]}, "third": {"300 K": [0.0026, 0.026, 0.25, 2.3], "600 K": [0.0019, 0.019, 0.18, 1.7], "900 K": [0.0015, 0.015, 0.15, 1.4]}}, "fermi_level_below_the_valence_band_top_eV": {"300 K": [-0.17, -0.11, -0.05, 0.02], "600 K": [-0.39, -0.27, -0.15, -0.02], "900 K": [-0.63, -0.45, -0.27, -0.08]}, "conductivity_mass_in_electron_masses": {"300 K": [4.2, 4.2, 4.2, 4.6], "600 K": [5.8, 5.8, 5.8, 6.2], "900 K": [7.7, 7.7, 7.7, 8.2]}, "seebeck_mass_in_electron_masses": {"300 K": [7.8, 7.8, 7.8, 7.3], "600 K": [5.6, 5.6, 5.5, 5.1], "900 K": [4.4, 4.4, 4.3, 4.1]}, "highest_power_factor_over_relaxation_time_1e10_W_per_m_K2_s": {"300 K": 18, "600 K": 19, "900 K": 18}, "doping_at_that_power_factor_per_cm3": {"300 K": 9e+20, "600 K": 1e+21, "900 K": 1e+21}, "seebeck_coefficient_at_that_power_factor_microvolt_per_K": {"300 K": 179, "600 K": 207, "900 K": 228}, "gap_of_these_bands_eV": 4.89}, "structure": {"cell": {"a": 5.296, "b": 8.401, "c": 8.871, "beta": 119.76}, "sites": [["Mg", "2a", 0, 0, 0], ["Zn", "4e", 0.0175, 0.1388, 0.6127], ["As", "4e", 0.3536, 0.6939, 0.3062], ["O", "4e", 0.1762, 0.6278, 0.7436], ["O", "4e", 0.2132, 0.5668, 0.1357], ["O", "4e", 0.2753, 0.6365, 0.4595], ["O", "4e", 0.2847, 0.1982, 0.1155]], "relaxed_in": "r²SCAN", "starting_structure": "a calculated one from the Materials Project"}, "ground_state": {"method": "r²SCAN", "program": "dft", "energy_above_hull_meV_per_atom": 0, "magnetic_order": "none"}, "notes_on_the_results": {"notes": ["The bands are r²SCAN's, corrected by a fit to HSE06's own levels at 37 k-points. Near the edges the fit misses a point that is left out of it by about 4 meV, on average.", "The bands have a gap of 4.89 eV, against a gap of 3.58 eV in r²SCAN with spin–orbit coupling.", "Within 0.3 eV of their top, the valence bands have maxima at a point near k = (0.35, 0, −0.24) (2 valleys), at the zone-boundary point k = (0, 0.5, 0.5) (one valley, shared by 2 bands, 0.02 eV lower), at the zone-boundary point k = (0, 0, 0.5) (one valley, 0.20 eV lower) and at a point near k = (0.26, 0.5, −0.39) (2 valleys, 0.29 eV lower). Here k is in the reciprocal axes of the conventional cell. Valleys with a barrier of under 15 meV between them count as one. Where two bands cross, the interpolation can make the crossing look like a valley.", "The sums count the calculated bands' states within 1.2 eV of the band edges, with BoltzTraP2's limit on the Fermi function's argument (fd._FD_XMAX) set to 60. For the second set, our script finds the mean squared velocity at each energy in bins of 0.005 meV, on up to eight randomly shifted k-meshes.", "BoltzTraP2 interpolated the bands from 662 k-points that symmetry leaves distinct, and misses further points near the edges by about 2 meV. The crystal's lattice planes lie up to 8.4 Å apart, so each k-point near a band edge was put on a line of 12 across the zone, at right angles to those planes. As a check, the sums were repeated with lines of half as many, and with a Fourier series that is smoother from one line to the next, each time with other random shifts. That changes the given tables of Seebeck coefficients and conductivities by 3% or less, with a coefficient's size taken as at least 86 μV/K and at most 500.", "The highest power factor is sought among the dopings of 10¹⁷ to 10²¹ per cm³ that give the coefficient the carriers' own sign, and leave the Fermi level within 0.5 eV of the gap. At 600 and 900 K it is still rising at one of those limits."]}, "run_times": {"this_property": ["r²SCAN+SOC single point with band energies, 7 runs (26 atoms, 36 k-points): from 23 s (bands at 19 k-points) to 2.0 min (bands at 61 k-points) on 16 vCPUs, summing to 8.8 min.", "Gaussian-process model of a hybrid's correction to the bands, 3 runs: 2 to 3 s each on 4 vCPUs (AMD EPYC), summing to 8 s.", "HSE06+SOC single point with band energies, 4 runs (26 atoms, 12 k-points, light settings): from 2.1 min (bands at 6 k-points) to 3.0 min (bands at 9 k-points) on 32 vCPUs (Intel Xeon), summing to 10 min.", "r²SCAN+SOC single point with band energies, 6 runs (26 atoms, 36 k-points): from 1.8 min to 5.8 min (both of those: bands at 71 k-points) on 16 vCPUs (Intel Xeon), summing to 19 min.", "BoltzTraP2, band interpolation and Boltzmann transport, 3 runs (26 atoms, 19 bands): from 28 s to 30 s (both of those: 662 irreducible k-points) on 4 vCPUs, summing to 86 s.", "BoltzTraP2, band interpolation and search for valleys (26 atoms, 19 bands, 243 irreducible k-points): 4 s on 4 vCPUs (AMD EPYC).", "Together these used 13 vCPU-hours."]}}